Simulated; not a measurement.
{"material": "amorphous SiO₂/largely crystalline HfO₂ with an oxide layer of 50% Ca and 50% V", "family": "dipole layers between amorphous silica and largely crystalline hafnia", "design": {"dopant": "V", "codopant": "Ca", "share": 50}, "added_cations_1e14_per_cm2": {"Ca": 3.63, "V": 3.63}, "method": "Learned potentials made this structure. NEP89 quenched the two films, and PET-MAD relaxed them, and then, with every mass set to 25 u, melted the middle of the stack at 5000 K, held it at 3200 K for 4.5 ps, cooled it to 1400 K in 9 ps and then to 100 K, and relaxed it. r²SCAN at 500 eV (PAW, Γ point, dipole correction) then relaxed it for up to 12 steps, towards 0.12 eV/Å. Atoms tagged 0 stayed where the potentials put them, and those tagged 2 moved as one body. The undoped stacks' and crystalline oxides' values were calculated beforehand in the DFT code, with the same PAW files. A threshold shift is the vacuum step of a blank, which is the same stack with a layer of HfO₂, less this stack's.", "check_against_measurements": "This method missed its check: for six elements, differences between mean shifts were 0.32 V off, where 0.25 was allowed and predicting no change gives 0.44. That supports a large change's direction, and not its size. The other quantities are unchecked. No measured shift was compared for Ca. No measured shift was compared for V.", "limits": "There is no silicon channel, gate metal or fixed charge, and the layer was put at the interface by hand. The potentials have no explicit long-range electrostatics. PET-MAD's energies favour large dipoles more than r²SCAN's do, so it probably exaggerates differences between layers. The slab's free faces can set its gap. The melt's height is fixed by an assumed volume for each oxide, which the added thickness mostly repeats.", "note": "This is one small glass. Its step scatters from glass to glass by 0.6 to 1.2 V, depending on the layer, so only the mean of many is a prediction. A state's shares are as the DFT code divides it among the atoms, and another division would give other shares.", "zero_of_the_shifts": "The blank only adds HfO₂ to HfO₂, which should shift nothing, yet its vacuum step lies 0.26 ± 0.05 V from that of the stack with no layer, for an unknown cause. So the zero of these shifts is unsure by about that much, and those from the blank were mostly more negative than the measured ones.", "threshold_shift_of_all_cells_V": {"mean": -0.454, "standard_error": 0.074, "cells": 126, "mean_from_the_stack_with_no_layer": -0.197}, "r2SCAN": {"vacuum_step_hafnia_less_silica_eV": -1.34, "slab_gap_eV": 2.044, "highest_filled_state_shares": {"Si": 0.04, "O": 0.95, "Hf": 0.0, "V": 0.0, "Ca": 0.01}, "lowest_empty_state_shares": {"Si": 0.02, "O": 0.25, "Hf": 0.0, "V": 0.73, "Ca": 0.0}, "threshold_shift_V": -0.186, "largest_force_left_eV_per_angstrom": 0.116, "dopants": {"Ca": {"effective_coordination_number": 5.19, "oxygen_bond_angstrom": 2.337, "share_of_its_oxygens_on_Si": 0.37, "share_of_its_oxygens_on_Hf": 0.53}, "V": {"effective_coordination_number": 3.97, "oxygen_bond_angstrom": 1.716, "share_of_its_oxygens_on_Si": 0.31, "share_of_its_oxygens_on_Hf": 0.5}}, "Si_O_Si_bridges": 43, "oxygens_on_one_Si": 10, "O_O_bonds": 0}, "structure_from_the_learned_potentials": {"cell_angstrom": [10.5, 10.5, 29.0], "elements": "Si Si O O Si O Si O Si Si O O O O O O Si O O Si O O Si O O O O O Si O O O O Si O O Si Si O O Si O Si Si O O Si Si O O O O O O Si O O O O O O O Si O O Si O Si Si O O Si O O O Hf Hf O Hf Hf O Hf Hf O O O O O O Hf O O O O O O O O O Hf Hf O O O Hf Hf O O O Hf O O O O Hf O Hf O O Hf Hf O Hf Hf Hf Hf O O O O O Hf O Hf O O O O O Hf O O O Hf O O O O O V V O O V O Ca V O O O O Ca O Ca Ca O", "tags": "1010111100011110001000011011000000011001111000111010100111000110000100011122122211121221221112212221211211121222212111221211212111222211212111221111111111111111111111", "positions_angstrom": [[9.871, 4.956, 10.713], [3.743, 7.962, 6.076], [0.04, 8.476, 13.121], [6.683, 7.696, 7.971], [9.688, 7.574, 12.055], [1.271, 7.864, 9.374], [6.321, 10.034, 12.267], [2.714, 5.622, 9.112], [7.82, 4.75, 7.129], [2.595, 2.684, 7.406], [5.491, 1.182, 6.242], [2.79, 2.613, 11.926], [10.453, 6.09, 15.42], [5.378, 0.545, 13.144], [6.171, 10.395, 10.668], [7.615, 5.301, 8.648], [2.109, 6.927, 8.386], [10.08, 1.79, 8.242], [6.363, 6.735, 10.442], [6.416, 6.373, 8.856], [4.412, 10.348, 8.204], [3.906, 3.559, 7.725], [4.159, 0.345, 6.668], [7.798, 10.155, 13.037], [5.873, 8.484, 12.366], [9.396, 4.462, 6.966], [5.019, 3.625, 12.785], [3.864, 0.937, 10.365], [6.806, 7.455, 6.359], [1.114, 6.364, 7.254], [6.284, 1.548, 8.739], [2.072, 2.208, 8.842], [2.573, 7.153, 5.224], [4.028, 4.717, 8.846], [5.128, 5.672, 8.193], [0.284, 3.745, 10.044], [10.152, 7.64, 9.338], [6.64, 1.864, 7.174], [7.368, 5.939, 6.104], [3.033, 5.252, 12.138], [2.517, 1.176, 11.249], [7.967, 4.884, 14.427], [8.283, 10.448, 14.619], [9.496, 8.738, 6.431], [3.752, 9.564, 5.776], [1.523, 3.654, 6.732], [5.797, 1.384, 14.477], [0.585, 2.262, 9.462], [4.42, 4.004, 10.242], [0.493, 5.216, 5.036], [8.169, 7.255, 12.456], [6.892, 3.44, 6.896], [5.288, 4.582, 15.33], [9.544, 8.254, 7.992], [1.056, 6.641, 5.662], [9.817, 6.066, 9.503], [9.617, 8.402, 10.659], [0.939, 1.219, 10.685], [3.296, 7.754, 7.64], [2.926, 1.389, 6.515], [8.011, 1.134, 6.776], [9.204, 1.24, 14.744], [3.76, 3.931, 11.751], [10.473, 7.84, 5.479], [5.292, 7.533, 5.744], [9.605, 1.288, 6.748], [10.063, 10.273, 6.366], [5.19, 0.556, 9.503], [0.107, 3.94, 6.028], [7.954, 8.522, 5.889], [10.096, 2.412, 5.64], [6.61, 7.084, 12.019], [4.44, 4.408, 18.598], [3.039, 6.811, 19.79], [1.771, 4.056, 22.147], [8.49, 0.555, 23.529], [6.348, 4.016, 19.438], [4.489, 7.561, 21.953], [3.244, 0.557, 23.538], [5.904, 2.307, 22.428], [7.273, 7.766, 19.134], [9.777, 0.698, 19.85], [0.896, 3.744, 16.154], [9.741, 4.059, 21.942], [0.566, 2.196, 20.297], [9.74, 0.558, 21.946], [4.54, 2.31, 23.905], [8.748, 2.41, 19.289], [4.489, 0.561, 21.951], [0.657, 5.807, 22.428], [9.359, 3.955, 16.665], [3.909, 9.511, 15.973], [8.784, 10.42, 18.278], [9.738, 7.558, 21.943], [1.77, 7.559, 22.148], [3.835, 1.489, 17.972], [9.788, 2.31, 23.903], [7.348, 9.308, 23.952], [7.347, 5.803, 23.958], [4.558, 3.259, 16.871], [5.904, 9.307, 22.43], [1.006, 4.297, 18.362], [4.502, 1.786, 15.384], [2.097, 2.307, 23.964], [8.966, 6.96, 19.935], [2.633, 5.47, 18.319], [0.419, 9.442, 20.293], [2.098, 9.308, 23.963], [1.494, 9.78, 17.66], [3.242, 7.557, 23.54], [7.019, 0.557, 22.137], [4.49, 4.065, 21.953], [1.769, 0.557, 22.15], [5.812, 9.388, 20.414], [0.657, 2.307, 22.432], [5.787, 2.236, 20.23], [8.056, 8.677, 17.496], [9.779, 7.834, 18.357], [9.789, 9.303, 23.903], [8.493, 7.554, 23.529], [10.062, 3.944, 19.739], [7.346, 2.305, 23.952], [4.785, 0.456, 19.626], [4.996, 7.59, 19.831], [0.656, 9.306, 22.431], [2.58, 0.489, 16.586], [7.02, 4.057, 22.138], [4.646, 7.466, 17.83], [6.452, 3.23, 17.578], [6.789, 2.673, 14.182], [7.016, 7.555, 22.145], [3.242, 4.057, 23.539], [9.788, 5.804, 23.9], [8.492, 4.054, 23.528], [1.521, 10.096, 14.888], [2.843, 4.414, 16.486], [4.539, 5.808, 23.914], [0.663, 3.786, 14.255], [2.096, 5.808, 23.959], [1.767, 8.415, 19.124], [8.878, 9.256, 15.586], [0.22, 5.876, 20.316], [4.541, 9.31, 23.909], [5.902, 5.805, 22.436], [8.14, 6.548, 16.726], [5.832, 10.042, 17.998], [8.294, 5.065, 19.544], [8.727, 4.241, 11.512], [6.47, 8.339, 16.087], [8.906, 5.438, 15.786], [6.109, 4.428, 13.905], [1.798, 7.08, 17.548], [3.418, 9.457, 19.564], [1.658, 9.283, 13.409], [1.238, 1.903, 16.537], [0.471, 8.256, 16.113], [5.142, 8.855, 16.913], [2.545, 7.971, 13.743], [5.831, 5.825, 20.332], [10.496, 6.127, 11.875], [6.023, 5.958, 13.022], [8.246, 1.901, 16.952], [6.837, 0.445, 15.369], [1.572, 5.761, 13.535], [9.186, 3.043, 13.361], [2.404, 10.375, 12.252]]}, "structure_after_r2SCAN": {"cell_angstrom": [10.5, 10.5, 29.0], "elements": "Si Si O O Si O Si O Si Si O O O O O O Si O O Si O O Si O O O O O Si O O O O Si O O Si Si O O Si O Si Si O O Si Si O O O O O O Si O O O O O O O Si O O Si O Si Si O O Si O O O Hf Hf O Hf Hf O Hf Hf O O O O O O Hf O O O O O O O O O Hf Hf O O O Hf Hf O O O Hf O O O O Hf O Hf O O Hf Hf O Hf Hf Hf Hf O O O O O Hf O Hf O O O O O Hf O O O Hf O O O O O V V O O V O Ca V O O O O Ca O Ca Ca O", "tags": "1010111100011110001000011011000000011001111000111010100111000110000100011122122211121221221112212221211211121222212111221211212111222211212111221111111111111111111111", "positions_angstrom": [[9.78, 4.878, 10.639], [3.743, 7.962, 6.076], [-0.118, 8.393, 13.031], [6.683, 7.696, 7.971], [9.509, 7.462, 12.016], [1.245, 7.838, 9.39], [6.155, 10.01, 12.18], [2.716, 5.624, 9.107], [7.82, 4.75, 7.129], [2.595, 2.684, 7.406], [5.491, 1.182, 6.242], [2.676, 2.52, 11.898], [10.097, 6.112, 15.191], [5.186, 0.547, 12.989], [6.124, 10.323, 10.585], [7.615, 5.301, 8.648], [2.109, 6.927, 8.386], [10.08, 1.79, 8.242], [6.302, 6.734, 10.427], [6.416, 6.373, 8.856], [4.412, 10.348, 8.204], [3.906, 3.559, 7.725], [4.159, 0.345, 6.668], [7.623, 10.185, 12.915], [5.703, 8.468, 12.327], [9.396, 4.462, 6.966], [4.918, 3.514, 12.674], [3.86, 0.949, 10.339], [6.806, 7.455, 6.359], [1.114, 6.364, 7.254], [6.284, 1.548, 8.739], [2.072, 2.208, 8.842], [2.573, 7.153, 5.224], [4.028, 4.717, 8.846], [5.128, 5.672, 8.193], [0.261, 3.658, 10.113], [10.133, 7.564, 9.306], [6.64, 1.864, 7.174], [7.368, 5.939, 6.104], [2.88, 5.148, 12.126], [2.485, 1.085, 11.19], [7.692, 4.806, 14.244], [8.006, 10.46, 14.505], [9.496, 8.738, 6.431], [3.752, 9.564, 5.776], [1.523, 3.654, 6.732], [5.506, 1.357, 14.362], [0.583, 2.216, 9.459], [4.349, 3.966, 10.232], [0.493, 5.216, 5.036], [8.0, 7.212, 12.491], [6.892, 3.44, 6.896], [4.933, 4.613, 15.18], [9.544, 8.254, 7.992], [1.056, 6.641, 5.662], [9.876, 5.972, 9.419], [9.455, 8.251, 10.602], [0.919, 1.098, 10.608], [3.296, 7.754, 7.64], [2.926, 1.389, 6.515], [8.011, 1.134, 6.776], [8.911, 1.251, 14.688], [3.625, 3.85, 11.699], [10.473, 7.84, 5.479], [5.292, 7.533, 5.744], [9.605, 1.288, 6.748], [10.063, 10.273, 6.366], [5.175, 0.562, 9.473], [0.107, 3.94, 6.028], [7.954, 8.522, 5.889], [10.096, 2.412, 5.64], [6.452, 7.071, 12.006], [3.978, 4.368, 18.365], [2.58, 6.827, 19.526], [1.283, 4.109, 21.841], [8.002, 0.608, 23.223], [5.89, 4.046, 19.196], [4.001, 7.614, 21.647], [2.756, 0.61, 23.232], [5.417, 2.359, 22.122], [6.767, 7.742, 18.831], [9.307, 0.749, 19.564], [0.539, 3.684, 15.975], [9.253, 4.112, 21.636], [0.094, 2.246, 19.994], [9.252, 0.611, 21.64], [4.052, 2.363, 23.599], [8.273, 2.463, 19.031], [4.002, 0.614, 21.644], [0.169, 5.86, 22.122], [9.03, 3.997, 16.562], [3.539, 9.46, 15.632], [8.256, 10.493, 18.018], [9.25, 7.611, 21.637], [1.282, 7.612, 21.842], [3.474, 1.461, 17.728], [9.3, 2.362, 23.597], [6.86, 9.361, 23.646], [6.859, 5.856, 23.651], [4.132, 3.26, 16.643], [5.416, 9.36, 22.124], [0.666, 4.302, 18.135], [4.16, 1.74, 15.187], [1.609, 2.36, 23.658], [8.46, 6.998, 19.66], [2.249, 5.523, 18.033], [-0.034, 9.515, 20.001], [1.61, 9.361, 23.657], [1.114, 9.762, 17.39], [2.754, 7.61, 23.234], [6.531, 0.61, 21.831], [4.002, 4.117, 21.647], [1.282, 0.61, 21.844], [5.405, 9.432, 20.121], [0.169, 2.36, 22.126], [5.338, 2.244, 19.949], [7.561, 8.746, 17.247], [9.279, 7.931, 18.13], [9.301, 9.356, 23.597], [8.005, 7.606, 23.223], [9.606, 4.0, 19.419], [6.858, 2.358, 23.646], [4.342, 0.46, 19.364], [4.546, 7.641, 19.509], [0.168, 9.359, 22.125], [2.261, 0.426, 16.346], [6.532, 4.11, 21.832], [4.148, 7.317, 17.518], [6.01, 3.27, 17.342], [6.519, 2.652, 14.244], [6.528, 7.608, 21.839], [2.754, 4.11, 23.233], [9.3, 5.857, 23.594], [8.005, 4.107, 23.222], [1.224, 10.085, 14.637], [2.444, 4.464, 16.177], [4.051, 5.861, 23.608], [0.283, 3.76, 14.086], [1.608, 5.861, 23.653], [1.3, 8.413, 18.876], [8.521, 9.208, 15.406], [-0.27, 5.931, 20.007], [4.053, 9.362, 23.603], [5.414, 5.858, 22.13], [7.771, 6.548, 16.487], [5.366, 9.846, 17.69], [7.821, 5.1, 19.255], [8.543, 4.185, 11.308], [6.052, 8.218, 15.757], [8.589, 5.443, 15.603], [5.859, 4.42, 13.829], [1.294, 7.093, 17.313], [3.0, 9.435, 19.283], [1.512, 9.191, 13.238], [0.968, 1.864, 16.293], [0.048, 8.282, 15.858], [4.703, 8.69, 16.569], [2.36, 7.883, 13.677], [5.347, 5.865, 20.038], [10.308, 6.02, 11.85], [5.774, 5.944, 12.943], [7.786, 1.998, 16.708], [6.528, 0.378, 15.237], [1.408, 5.671, 13.5], [8.877, 2.975, 13.169], [2.386, 10.236, 12.128]]}, "run_times": ["melt and quench of 2 cells with the learned potential PET-MAD, 64 runs (166 atoms): 2,355 to 5,177 s each on 4 vCPUs (AMD EPYC, Intel Xeon).", "r²SCAN relaxation, 128 runs (166 atoms): 123 to 894 s each on 16 vCPUs (AMD EPYC, Intel Xeon).", "HSE06 single point, 4 runs (166 atoms): 862 to 1,132 s each on 16 vCPUs (Intel Xeon)."]}